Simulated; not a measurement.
{"formula": "RhSbAs", "space_group": "P2_1/c", "property": "infrared spectrum", "method": {"name": "r²SCAN, from the harmonic vibrations at Γ and the Born charges", "program": "dft", "known_error": "In our tests of r²SCAN on 200 measured infrared and Raman lines of 41 crystals, half of the frequencies were within 1.6% and nine in ten within 7%, soft ones worst, but no intensity was compared with a measurement."}, "notes": ["By symmetry, the optical modes are 9Ag + 9Bg, seen in Raman spectra alone; and 8Au + 7Bu, seen in infrared spectra alone.", "Only a few kinds of bond are examined in naming a mode's motion, so it may also stretch others.", "The lines are at their harmonic, transverse frequencies. Stability away from Γ wasn't calculated. Intensities are areas, averaged over directions and for a mole of the formula as it's written. A relative one has the largest as 100, and is null where symmetry forbids the line. Brackets give the direction of the field that is absorbed. Only the main shares of the kinetic energy are given.", "The values leave out spin–orbit coupling."], "caution": "The crystal's structure or ground state is in some doubt; see the notes after the results.", "values": {"infrared_active_lines": 15, "strongest_line_cm-1": 214, "its_intensity_km_per_mol": 461, "total_intensity_km_per_mol": 1249, "highest_polar_longitudinal_frequency_cm-1": 282, "lines": [{"frequency_cm-1": 86, "symmetry": "Ag", "relative_intensity": null, "raman_active": true, "kinetic_energy": "Sb 59%, As 26%"}, {"frequency_cm-1": 87, "symmetry": "Bg", "relative_intensity": null, "raman_active": true, "kinetic_energy": "Sb 54%, As 30%, Rh 16%"}, {"frequency_cm-1": 112, "symmetry": "Au (∥ b)", "relative_intensity": 0, "raman_active": false, "kinetic_energy": "Sb 54%, Rh 26%, As 20%"}, {"frequency_cm-1": 115, "symmetry": "Ag", "relative_intensity": null, "raman_active": true, "kinetic_energy": "Sb 52%, Rh 31%, As 18%"}, {"frequency_cm-1": 115, "symmetry": "Bg", "relative_intensity": null, "raman_active": true, "kinetic_energy": "Sb 50%, Rh 31%, As 19%"}, {"frequency_cm-1": 116, "symmetry": "Au (∥ b)", "relative_intensity": 12, "raman_active": false, "kinetic_energy": "Sb 65%, As 20%, Rh 15%"}, {"frequency_cm-1": 138, "symmetry": "Ag", "relative_intensity": null, "raman_active": true, "kinetic_energy": "Sb 66%, As 32%"}, {"frequency_cm-1": 143, "symmetry": "Bg", "relative_intensity": null, "raman_active": true, "kinetic_energy": "Sb 74%, As 21%"}, {"frequency_cm-1": 149, "symmetry": "Bu (⊥ b)", "relative_intensity": 12, "raman_active": false, "kinetic_energy": "Sb 69%, As 16%"}, {"frequency_cm-1": 155, "symmetry": "Ag", "relative_intensity": null, "raman_active": true, "kinetic_energy": "Sb 48%, As 35%, Rh 18%"}, {"frequency_cm-1": 162, "symmetry": "Bg", "relative_intensity": null, "raman_active": true, "kinetic_energy": "As 49%, Sb 33%, Rh 18%"}, {"frequency_cm-1": 168, "symmetry": "Au (∥ b)", "relative_intensity": 1, "raman_active": false, "kinetic_energy": "As 43%, Sb 32%, Rh 25%"}, {"frequency_cm-1": 172, "symmetry": "Bu (⊥ b)", "relative_intensity": 16, "raman_active": false, "kinetic_energy": "Sb 59%, As 26%, Rh 15%"}, {"frequency_cm-1": 188, "symmetry": "Bu (⊥ b)", "relative_intensity": 16, "raman_active": false, "kinetic_energy": "Rh 47%, Sb 36%, As 17%"}, {"frequency_cm-1": 190, "symmetry": "Au (∥ b)", "relative_intensity": 5, "raman_active": false, "kinetic_energy": "Rh 69%, Sb 26%"}, {"frequency_cm-1": 191, "symmetry": "Ag", "relative_intensity": null, "raman_active": true, "kinetic_energy": "Sb 39%, Rh 39%, As 23%"}, {"frequency_cm-1": 194, "symmetry": "Au (∥ b)", "relative_intensity": 17, "raman_active": false, "kinetic_energy": "Rh 60%, Sb 31%"}, {"frequency_cm-1": 199, "symmetry": "Bu (⊥ b)", "relative_intensity": 7, "raman_active": false, "kinetic_energy": "Rh 68%, Sb 29%"}, {"frequency_cm-1": 203, "symmetry": "Bg", "relative_intensity": null, "raman_active": true, "kinetic_energy": "Rh 72%, Sb 26%"}, {"frequency_cm-1": 205, "symmetry": "Au (∥ b)", "relative_intensity": 3, "raman_active": false, "kinetic_energy": "As 48%, Sb 37%"}, {"frequency_cm-1": 211, "symmetry": "Ag", "relative_intensity": null, "raman_active": true, "kinetic_energy": "Rh 74%, As 21%", "motion": "stretches Rh–As"}, {"frequency_cm-1": 214, "symmetry": "Bu (⊥ b)", "relative_intensity": 100, "raman_active": false, "kinetic_energy": "Rh 55%, As 42%", "motion": "stretches Rh–As"}, {"frequency_cm-1": 218, "symmetry": "Bg", "relative_intensity": null, "raman_active": true, "kinetic_energy": "Rh 61%, As 23%, Sb 16%", "motion": "stretches Rh–As"}, {"frequency_cm-1": 219, "symmetry": "Bu (⊥ b)", "relative_intensity": 4, "raman_active": false, "kinetic_energy": "As 78%, Sb 21%"}, {"frequency_cm-1": 221, "symmetry": "Ag", "relative_intensity": null, "raman_active": true, "kinetic_energy": "Rh 63%, As 28%", "motion": "stretches Rh–As"}, {"frequency_cm-1": 223, "symmetry": "Ag", "relative_intensity": null, "raman_active": true, "kinetic_energy": "As 64%, Sb 21%, Rh 15%"}, {"frequency_cm-1": 226, "symmetry": "Au (∥ b)", "relative_intensity": 13, "raman_active": false, "kinetic_energy": "As 69%, Rh 16%"}, {"frequency_cm-1": 231, "symmetry": "Bg", "relative_intensity": null, "raman_active": true, "kinetic_energy": "Rh 67%, Sb 24%"}, {"frequency_cm-1": 237, "symmetry": "Bg", "relative_intensity": null, "raman_active": true, "kinetic_energy": "As 65%, Sb 20%"}, {"frequency_cm-1": 258, "symmetry": "Ag", "relative_intensity": null, "raman_active": true, "kinetic_energy": "As 54%, Rh 44%", "motion": "stretches Rh–As"}, {"frequency_cm-1": 269, "symmetry": "Bu (⊥ b)", "relative_intensity": 41, "raman_active": false, "kinetic_energy": "As 68%, Rh 31%", "motion": "stretches Rh–As"}, {"frequency_cm-1": 272, "symmetry": "Au (∥ b)", "relative_intensity": 23, "raman_active": false, "kinetic_energy": "As 61%, Rh 39%", "motion": "stretches Rh–As"}, {"frequency_cm-1": 273, "symmetry": "Bg", "relative_intensity": null, "raman_active": true, "kinetic_energy": "As 83%", "motion": "stretches Rh–As"}]}, "structure": {"cell": {"a": 6.384, "b": 6.352, "c": 6.433, "beta": 114.83}, "sites": [["Rh", "4e", 0.2152, 0.008, 0.2062], ["Sb", "4e", 0.3445, 0.6285, 0.134], ["As", "4e", 0.1524, 0.1368, 0.8252]], "relaxed_in": "r²SCAN", "starting_structure": "a calculated one from the Materials Project"}, "ground_state": {"method": "r²SCAN", "program": "dft", "energy_above_hull_meV_per_atom": 0, "magnetic_order": "none"}, "notes_on_the_results": {"notes": ["The Born charges, as means over directions and each element's atoms, are −5.28 for Rh, 2.94 for Sb and 2.34 for As. A line's dipole needn't follow from the mean Born charges, since their principal values run from 2.33 to 3.42 for Sb and from 1.55 to 2.93 for As.", "The remaining notes are on the crystal's structure and ground state.", "In r²SCAN, a gap as narrow as this crystal's is often half the real one, or less."]}, "run_times": {"this_property": ["r²SCAN DFPT Γ-point phonons, permittivity and Born charges with their ground state (12 atoms, 180 k-points, 810-point k-mesh for the density and further k-points of its own for the field's response): 5.2 min on 16 vCPUs (AMD EPYC)."]}}